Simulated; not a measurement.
{"formula": "Fe2CoP", "space_group": "I-4", "property": "magnetocrystalline anisotropy and orbital moments", "method": {"name": "r²SCAN with spin–orbit coupling, in the projected form, by second variation, summed by tetrahedra, without the spins' canting", "program": "dft", "known_error": "On 20 ferromagnetic metals in our tests, given their measured structures and orders, it had the measured easy direction for 16 and the anisotropy constant within a factor of two for 10, but another order can reverse its sign. r²SCAN has no unique form for spins that can tilt. On 60 random magnets with small cells, in the DFT code but with smearing, older PAW data and coarser k-meshes, the spin–orbit part in its multicollinear form, which we trust less, differed from the projected form's by a median of 21%, and had the other sign for 6."}, "notes": ["The anisotropy is for 0 K, and includes the dipolar energy. We haven't tested the orbital moments against measurements.", "An element's sites are numbered as they come in the structure.", "The remaining notes are on the crystal's structure and ground state.", "r²SCAN puts the magnetic metals Cr, Fe and Co too low in energy beside many of their compounds, so one that has been made can seem unstable, most of all where that element is among its competing phases.", "r²SCAN can give a metal moments that are too large, or that the real one lacks, and can choose the wrong order."], "values": {"anisotropy_constant_MJ_per_m3": -0.28, "anisotropy_energy_meV_per_magnetic_atom": -0.026, "easy_plane_at_right_angles_to": "c", "direction_is_clear_of_the_k_point_error": true, "field_that_turns_it_out_of_the_plane_T": 0.44, "spin_magnetisation_T": 1.58, "orbital_moments_μB": {"spins along c": {"Fe1": 0.056, "Fe2": 0.054, "Co": 0.05, "P": -0.002}, "spins along a": {"Fe1": 0.043, "Fe2": 0.056, "Co": 0.058, "P": -0.002}}}, "structure": {"cell": {"a": 8.991, "c": 4.425}, "sites": [["Fe", "8g", 0.0409, 0.1342, 0.2386], ["Fe", "8g", 0.0761, 0.6111, 0.0278], ["Co", "8g", 0.1636, 0.7211, 0.4953], ["P", "8g", 0.0551, 0.2114, 0.738]], "relaxed_in": "r²SCAN", "starting_structure": "a calculated one from the Alexandria database"}, "ground_state": {"method": "r²SCAN", "program": "dft", "energy_above_hull_meV_per_atom": 70, "magnetic_order": "ferromagnetic"}, "notes_on_the_results": {"notes": ["Spin–orbit coupling is added to the collinear state by second variation. In r²SCAN the spin moments within atomic spheres are Fe1 2.29, Fe2 2.73, Co 1.33, P −0.06 μB. The magnetic atoms are taken to be those of Fe1, Fe2 and Co.", "The spins lie in the plane at right angles to c. Along c they cost 0.0257 meV per magnetic atom more, so K = −0.276 MJ/m³, to within about 0.057 from the k-points and how they are summed.", "In meV per magnetic atom, the energy along a less that along c is made of −0.0357 from spin–orbit coupling in second variation with smearing, +0.0107 from removing the smearing and −0.0007 from the dipolar fields between the atoms (without a sample's shape). Half the change in each element's spin–orbit energy is Fe +0.0064, Co −0.0444, P +0.0024. That splits what two elements cause together equally between them, and would add up to the first part if second order were exact.", "Orbital moments are means over a site's atoms, projected on orthogonalised (Löwdin) atomic orbitals, in second variation, and positive where parallel to the atom's spin.", "As a magnet it has no easy axis, and so no magnetic hardness.", "The dipolar part is summed over the spin density of the run without spin–orbit coupling. It leaves out each atom's field on itself, taking an atom to be all the points that lie nearest to it. With touching spheres as the atoms, it would be −0.0008 meV per magnetic atom, in place of −0.0007.", "In its projected form, r²SCAN sees the spin density only along the direction that is being tested, so a tilt of the spins away from that direction has no exchange field. Symmetry lets the spins cant when they lie along some of these directions. The projected form leaves out the energy of that canting, which can exceed the whole anisotropy, and reverse its sign.", "The finest k-mesh has 2,592 points. The directions' energies are summed on it by tetrahedra, which have no smearing but converge more slowly with the k-mesh. The density, the spin and orbital moments and the elements' shares have a Gaussian smearing of 0.1 eV. The PAW data and the cutoff, of 561 eV, are the defaults of the DFT code."]}, "run_times": {"this_property": ["r²SCAN single point (16 atoms, 324 k-points, spin-polarised): 1.7 min on 8 vCPUs (Intel Xeon).", "NumPy and SciPy, dipolar sum over the spin density: 11 s on 8 vCPUs (Intel Xeon).", "r²SCAN single point with force-theorem magnetic anisotropy, continued from the converged state (16 atoms, 324 k-points, 2,592-point k-mesh for the non-self-consistent bands, spin-polarised): 19 min on 8 vCPUs (Intel Xeon).", "Together these used 2.7 vCPU-hours."]}}